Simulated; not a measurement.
{"formula": "RbLiNbF6", "space_group": "P-31c", "property": "orbital make-up of the electronic states", "method": {"name": "r²SCAN, with Löwdin's projections of the states", "program": "our DFT code", "known_error": "In our tests on 61 crystals, our DFT code and VASP agreed within 0.05 eV on a centre and 1 point on a share nine times in ten, but another choice of orbitals often changes a share by 10 to 60% of itself, and typically moves a centre by 0.1 eV, or by 0.3 for an early metal's d and 0.7 for a metal's p."}, "notes": ["Our DFT code projects the states on free atoms' orbitals, made orthogonal by Löwdin's method, and our own script averages over energy, so counts and shares are approximate.", "A shell's centre is the mean energy of the middle 80% of its filled states, over all its element's atoms, and its marks are the means around their 10% and 90% points. Its count includes its share of the bonds, so a formally empty shell has one too.", "What a shell has below the lowest energy that is counted, as in the 2s bands of N, O and F, is left out, so its count can be short.", "Energies are from the valence-band top, and states are counted down to −12 eV, or −17 for Rb 4p. A shell may have gaps between its marks, so its centre is a mean and needn't be a level. Weight in a distant band can pull a mark far out, and the centre too.", "The shares of the highest filled and the lowest empty state are means over any states that are degenerate with them. Those within 0.3 eV can differ, since a flatter band nearby can outweigh that state.", "The rest of the states lies in shells that aren't named, such as most elements' outer s, or in no orbital, as between the atoms. Most metals' empty p shells aren't projected on, so their neighbours' counts and shares take in part of that weight.", "These states are calculated without spin–orbit coupling, which would split Rb 4p.", "The remaining notes are on the crystal's structure and ground state.", "r²SCAN can choose the wrong magnetic order, or give one to a crystal that really has none."], "caution": "The crystal's structure or ground state is in some doubt; see the notes after the results.", "structure": {"cell": {"a": 5.407, "c": 12.017}, "sites": [["Rb", "2b", 0, 0, 0], ["Li", "2c", "1/3", "2/3", 0.25], ["Nb", "2d", "2/3", "1/3", 0.25], ["F", "12i", 0.0047, 0.3792, 0.6613]], "relaxed_in": "r²SCAN", "starting_structure": "a calculated one from the Alexandria database"}, "values": {"filled_shells": {"Rb 4p": {"electrons_per_atom": 6.0, "centre_eV": -11.4, "lower_mark_eV": -11.4, "upper_mark_eV": -11.1}, "Nb 4d": {"electrons_per_atom": 2.5, "centre_eV": -5.71, "lower_mark_eV": -8.1, "upper_mark_eV": 0.0}, "F 2p": {"electrons_per_atom": 5.6, "centre_eV": -6.53, "lower_mark_eV": -7.9, "upper_mark_eV": -5.6}}, "shares_within_0.3_eV_of_the_valence_band_top_percent": {"Nb 4d": 75, "F 2p": 20, "the rest": 5}, "shares_within_0.3_eV_of_the_conduction_band_bottom_percent": {"Nb 4d": 77, "F 2p": 19, "the rest": 5}, "shares_of_the_highest_filled_state_percent": {"Nb 4d": 75, "F 2p": 20, "the rest": 4}, "shares_of_the_lowest_empty_state_percent": {"Nb 4d": 78, "F 2p": 18, "the rest": 4}, "other_spins_edge_below_the_valence_band_top_eV": 5.51, "other_spins_edge_above_the_conduction_band_bottom_eV": 0.45, "top_and_bottom_have_opposite_spins": false}, "ground_state": {"method": "r²SCAN", "program": "our DFT code", "energy_above_hull_meV_per_atom": 43, "magnetic_order": "ferromagnetic", "kind_of_order_is_decided_in_this_method": false}, "notes_on_the_results": {"notes": ["The highest energy at which Rb 4p holds most of the states is −11.33 eV, and the next band begins 3.00 eV above that.", "The remaining notes are on the crystal's structure and ground state.", "The magnetic order is undecided, since the lowest states are too close to rank with confidence.", "Without a U, the gap in r²SCAN of a compound with moments on an open d shell can be several times too narrow."]}, "run_times": {"this_property": ["Our DFT code, r²SCAN single point with density of states (18 atoms, 108 k-points, 720-point k-mesh for the density of states, spin-polarised): 34 s on 16 vCPUs (Intel Xeon)."]}}